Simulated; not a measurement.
{"formula": "Ce4NpO10", "space_group": "I4/mmm", "property": "magnetic ground state among collinear orders", "method": {"name": "r²SCAN", "program": "dft", "known_error": "On compounds of Ce, Yb and the actinides in our tests, it told rightly whether a magnet has a net moment or is an antiferromagnet in 29 of 41, and gave moments to 30 of 43 that have no magnetic order."}, "notes": ["The moments are spins alone, and a site's is that within a sphere whose radius is about 0.4 of its atom's shortest bond.", "A label such as Ce2 counts that element's sites, in the structure's order.", "The values with spin–orbit coupling rest on a further run, with no atom moved and the spins started along c. All the others leave it out. A small change in an actinide's spin doesn't show that the coupling matters little.", "A partly filled 5f shell has several states in r²SCAN, and a calculation can end in one that is up to 0.1 eV per atom above the lowest, with another gap and another ranking of the magnetic orders.", "The moments on neptunium are the spins alone, without the orbital moment, which opposes the spin and is usually as large or larger. The real moments on neptunium, and their order, may be quite different, or they may vanish.", "r²SCAN puts the filled 5f levels of neptunium too high and the empty ones too low, so the real gap may be much wider than r²SCAN's, as it was by 1.5 to 2 eV in our tests of three dioxides.", "The ground state's two gaps alone don't show whether spin–orbit coupling has inverted the bands.", "With spin–orbit coupling a gap in r²SCAN is usually too narrow, unless the bands are inverted, so it needn't be nearer the real one than the gap without."], "caution": "Some of these results are doubtful; see the notes after them.", "values": {"magnetic_order": "ferromagnetic", "kind_of_order_is_decided_in_this_method": false, "net_moment_μB_per_formula_unit": 3.0, "magnetisation_T": 0.17, "site_moments_μB": {"Ce2": 0.07, "Np": 2.6}, "with_spin_orbit": {"sizes_of_spin_moments_μB": {"Np": 2.44}, "net_spin_moment_μB_per_formula_unit": 2.84}, "without_it_on_the_same_k_points": {"sizes_of_spin_moments_μB": {"Np": 2.6}, "net_spin_moment_μB_per_formula_unit": 3.0}, "list_of_orders": [{"order": "spins opposed in none of the Np–Np pairs at 3.84 Å and all at 13.85 Å", "energy_meV_per_magnetic_atom": -337}, {"order": "spins opposed in all of the Np–Np pairs at 3.84 Å and half at 13.85 Å", "energy_meV_per_magnetic_atom": -326}, {"order": "parallel spins", "energy_meV_per_magnetic_atom": 0}, {"order": "spins opposed in half of the Np–Np pairs at 3.84 Å and half at 13.85 Å", "energy_meV_per_magnetic_atom": 5.8}]}, "structure": {"cell": {"a": 3.843, "c": 27.166}, "sites": [["Ce", "4e", 0, 0, 0.2], ["Ce", "4e", 0, 0, 0.4], ["Np", "2a", 0, 0, 0], ["O", "4d", 0, 0.5, 0.25], ["O", "8g", 0, 0.5, 0.0493], ["O", "8g", 0, 0.5, 0.1499]], "relaxed_in": "r²SCAN", "starting_structure": "a guess, made by putting other elements into another crystal's structure, and relaxing or resizing it with learned potentials"}, "ground_state": {"method": "r²SCAN", "program": "dft", "energy_above_hull_meV_per_atom": 1}, "notes_on_the_results": {"notes": ["By their coarse meshes of k-points, the list's energies can be several meV off.", "The magnetic order is undecided, since the lowest states are too close to rank with confidence. One of them has opposed spins and no net moment, and the values are for another.", "This is the lowest state found from five collinear starts. The list's distances and energies, per Np, are from rougher runs with fewer k-points, on the structure relaxed from parallel spins. With the full k-points, and relaxed only where that promised a gain, the best other state lies within 0.1 meV per Np of it. The list leaves out the state without moments, which lies at +1939.", "The rougher runs and the final ones disagree by far more than their k-points explain, so they probably reached different fillings of the orbitals. So the differences from parallel spins in the list aren't couplings of the spins, and the order is in doubt."]}}